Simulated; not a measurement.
{"formula": "LaTiTe3", "space_group": "C2/m", "property": "Bader charges", "method": {"name": "r²SCAN+rVV10, with Bader's analysis of the density", "program": "our DFT code", "known_error": "In our tests on over 100 crystals, our DFT code's and VASP's mean charges of an element differed by 0.01 e in the median, and by about 0.3 e at most, in perchlorates, where our DFT code's match a calculation with all the electrons."}, "notes": ["Sites are numbered by element in the order of the structure's list, and are given only where an element's atoms differ by 0.05 e or more.", "A Bader charge is not an oxidation state: in a salt it's usually smaller, and in an alloy it also counts how the atoms share the space.", "Our own script averages the atoms' charges, and gives any maximum of the density on a bond between two like atoms of a non-metal or metalloid to those atoms.", "Electrons between the atoms, as in an electride, count as an atom's unless the density has a maximum there.", "The values leave out spin–orbit coupling.", "The remaining notes are on the crystal's structure and ground state.", "r²SCAN+rVV10 can give a metal moments that are too large, or that the real one lacks, and can choose the wrong order."], "caution": "The crystal's structure or ground state is in some doubt; see the notes after the results.", "structure": {"cell": {"a": 15.88, "b": 4.139, "c": 9.12, "beta": 91.12}, "sites": [["La", "4i", 0.1044, 0, 0.4009], ["Ti", "4i", 0.2975, 0, 0.126], ["Te", "4i", 0.1295, 0, 0.0339], ["Te", "4i", 0.2463, 0, 0.6706], ["Te", "4i", 0.4481, 0, 0.3216]], "relaxed_in": "r²SCAN+rVV10", "starting_structure": "a calculated one from the Alexandria database"}, "values": {"mean_charges_e": {"La": 1.64, "Ti": 1.43, "Te": -1.02}, "charges_of_unlike_sites_e": {"Te1": -0.98, "Te2": -1.04, "Te3": -1.05}, "mean_basin_volumes_Å3": {"La": 22.6, "Ti": 12.0, "Te": 38.4}}, "ground_state": {"method": "r²SCAN+rVV10", "program": "our DFT code", "energy_above_hull_meV_per_atom": 46, "magnetic_order": "ferromagnetic", "kind_of_order_is_decided_in_this_method": false}, "notes_on_the_results": {"notes": ["The remaining notes are on the crystal's structure and ground state.", "The magnetic order is undecided, since the lowest states are too close to rank with confidence."]}, "run_times": {"this_property": ["Our DFT code, r²SCAN+rVV10 single point with Bader charges (10 atoms, 384 k-points, spin-polarised): 67 s on 16 vCPUs (AMD EPYC)."]}}